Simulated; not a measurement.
{"formula": "V6GaAl5", "space_group": "Immm", "property": "orbital make-up of the electronic states", "method": {"name": "r²SCAN, with Löwdin's projections of the states", "program": "our DFT code", "known_error": "In our tests on 61 crystals, our DFT code and VASP agreed within 0.05 eV on a centre and 1 point on a share nine times in ten, but another choice of orbitals often changes a share by 10 to 60% of itself, and typically moves a centre by 0.1 eV, or by 0.3 for an early metal's d and 0.7 for a metal's p."}, "notes": ["Our DFT code projects the states on free atoms' orbitals, made orthogonal by Löwdin's method, and our own script averages over energy, so counts and shares are approximate.", "A shell's centre is the mean energy of the middle 80% of its filled states, over all its element's atoms, and its marks are the means around their 10% and 90% points. Its count includes its share of the bonds, so a formally empty shell has one too.", "Energies are from the Fermi level, and states are counted down to −17 eV. A shell may have gaps between its marks, so its centre is a mean and needn't be a level. Weight in a distant band can pull a mark far out, and the centre too.", "Densities of states are of both spins, and are converged to about 5%, except beside narrow peaks and in dips. Those at the Fermi level are averaged over about 0.1 eV, so beside a steep edge they take in its tail.", "The rest of the states lies in shells that aren't named, such as most elements' outer s, or in no orbital, as between the atoms. Most metals' empty p shells aren't projected on, so their neighbours' counts and shares take in part of that weight.", "The remaining notes are on the crystal's structure and ground state.", "r²SCAN can give a metal moments that are too large, or that the real one lacks, and can choose the wrong order.", "r²SCAN's large moments on V made several metals' volumes over 5% too large in our tests."], "structure": {"cell": {"a": 4.097, "b": 8.102, "c": 10.456}, "sites": [["V", "4g", 0, 0.2492, 0], ["V", "8l", 0, 0.2507, 0.333], ["Ga", "2b", 0, 0.5, 0.5], ["Al", "2c", 0.5, 0.5, 0], ["Al", "4i", 0, 0, 0.168], ["Al", "4j", 0.5, 0, 0.335]], "relaxed_in": "r²SCAN", "starting_structure": "a calculated one from the Alexandria database"}, "values": {"filled_shells": {"V 3d": {"electrons_per_atom": 4.0, "centre_eV": -1.96, "lower_mark_eV": -4.0, "upper_mark_eV": -0.7}, "Ga 4s": {"electrons_per_atom": 1.1, "centre_eV": -7.64, "lower_mark_eV": -10.1, "upper_mark_eV": -3.7}, "Ga 4p": {"electrons_per_atom": 2.5, "centre_eV": -3.95, "lower_mark_eV": -7.6, "upper_mark_eV": -1.6}, "Al 3p": {"electrons_per_atom": 2.4, "centre_eV": -3.91, "lower_mark_eV": -7.9, "upper_mark_eV": -1.6}}, "states_at_the_fermi_level_per_eV_per_atom": 0.36, "mean_states_per_eV_per_atom_in_ranges_from_the_fermi_level": {"−1.5 to 0 eV": 0.53, "−0.3 to 0 eV": 0.39, "0 to 0.3 eV": 0.38, "0 to 1.5 eV": 0.97}, "shares_at_the_fermi_level_percent": {"V 3d": 70, "Al 3p": 12, "Ga 4p": 2, "Ga 4s": 1, "the rest": 15}, "states_at_the_fermi_level_per_eV_per_atom_of_its_element": {"V 3d": 0.5, "Ga 4s": 0.022, "Ga 4p": 0.1, "Al 3p": 0.11}}, "ground_state": {"method": "r²SCAN", "program": "our DFT code", "energy_above_hull_meV_per_atom": 35, "magnetic_order": "antiferromagnetic"}, "notes_on_the_results": {"notes": ["Within 1.5 eV of the Fermi level the density of states, per eV and atom and averaged over about 0.1 eV, is highest (1.35) at +1.00 eV. Within 1.5 eV of the Fermi level it is lowest (0.32) at −0.45 eV."]}, "run_times": {"this_property": ["Our DFT code, r²SCAN single point with density of states (12 atoms, 10×10×10 k-mesh, 18×18×18 k-mesh for the density of states, spin-polarised): 3.8 min on 16 vCPUs (AMD EPYC)."]}}